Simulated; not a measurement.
{"formula": "Y2FeIrSi2", "space_group": "P-4m2", "property": "magnetic ground state among collinear orders", "method": {"name": "r²SCAN", "program": "dft", "known_error": "On metals of V to Ni other than oxides and halides in our tests, it told rightly whether a magnet has a net moment or is an antiferromagnet in 82 of 96, made strong magnets' net moments 14% too large on average, and gave moments to 13 of 22 that have no magnetic order. Its competing phases and elements may have used any of our builds. Put on one zero, their energies agreed within 0.13 meV per atom in nine of ten, but about one magnetic run in fifty ended in another state."}, "notes": ["The moments are spins alone, and a site's is that within a sphere whose radius is about 0.4 of its atom's shortest bond.", "The values with spin–orbit coupling rest on a further run, with no atom moved and the spins started along c. All the others leave it out.", "The polarisation is averaged over about 0.1 eV.", "Moments that are too large can reverse the polarisation's sign, as they do in iron.", "r²SCAN puts the magnetic metals Cr, Fe and Co too low in energy beside many of their compounds, so one that has been made can seem unstable, most of all where that element is among its competing phases.", "In our tests r²SCAN made most magnetic metals' net moments too large, a few by over half. A weak moment can be several times too large, and even a large one may not be real."], "caution": "Some of these results are doubtful; see the notes after them.", "structure": {"cell": {"a": 4.069, "c": 6.66}, "sites": [["Y", "2g", 0, 0.5, 0.3233], ["Fe", "1a", 0, 0, 0], ["Ir", "1b", 0.5, 0.5, 0], ["Si", "2g", 0, 0.5, 0.8096]], "relaxed_in": "r²SCAN", "starting_structure": "a calculated one, made by putting other elements into a structure from the Materials Project or the Crystallography Open Database and relaxing it with the learned potential PET-OMat"}, "values": {"magnetic_order": "ferrimagnetic", "kind_of_order_is_decided_in_this_method": false, "net_moment_μB_per_formula_unit": 0.09, "magnetisation_T": 0.009, "site_moments_μB": {"Y": 0.03, "Fe": [0.91, -1.1]}, "spin_polarisation_at_fermi_level_percent": 11, "with_spin_orbit": {"sizes_of_spin_moments_μB": {"Fe": {"from": 0.85, "to": 1.05}}, "net_spin_moment_μB_per_formula_unit": 0.1}, "without_it_on_the_same_k_points": {"sizes_of_spin_moments_μB": {"Fe": {"from": 0.85, "to": 1.06}}, "net_spin_moment_μB_per_formula_unit": 0.1}, "list_of_orders": [{"order": "the ground state's order (spins opposed in half of the Fe–Fe pairs at 4.06 Å and none at 6.68 Å)", "energy_meV_per_magnetic_atom": -1.7}, {"order": "spins opposed in all of the Fe–Fe pairs at 4.06 Å and all at 6.68 Å (0.4 μB on Fe)", "energy_meV_per_magnetic_atom": -0.8}, {"order": "parallel spins on Fe (0.2 μB on Fe)", "energy_meV_per_magnetic_atom": 0}, {"order": "spins opposed in all of the Fe–Fe pairs at 4.06 Å and none at 6.68 Å (0.2 to 0.5 μB on Fe)", "energy_meV_per_magnetic_atom": 0.3}]}, "ground_state": {"method": "r²SCAN", "program": "dft", "energy_above_hull_meV_per_atom": 76}, "notes_on_the_results": {"notes": ["Another order lies about as low in the rougher runs, and the net moment is small, so the kind of order isn't decided.", "By their coarse meshes of k-points, the list's energies can be several meV off.", "Spins are opposed in half of the Fe–Fe pairs at 4.07 Å and in all at 5.75 Å.", "This is the lowest state found from 12 collinear starts. The list's distances and energies, per Fe, are from rougher runs with fewer k-points, on the structure relaxed from parallel spins. With the two compared states relaxed and with the full k-points, this state lies 15.0 meV per Fe below the state whose large Fe spins are parallel. The list leaves out further states, from +0.8 up."]}}